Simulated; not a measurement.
{"formula": "Dy2O2(SO4)", "space_group": "C2/c", "property": "Seebeck coefficient against doping and temperature", "of": {"carriers": "electrons"}, "method": {"name": "Boltzmann equation at a constant relaxation time, on HSE06's bands without spin–orbit coupling, as our own script fitted them to its levels and r²SCAN's", "program": "Our DFT code and BoltzTraP2 26.3.1", "known_error": "In our only tests with gaps over 1 eV in r²SCAN, on three oxides and TiCoSb, whose gaps reach 2.2 eV, it fell short of all 14 measured coefficients, typically by a third. Those tests were with spin–orbit coupling."}, "notes": ["BoltzTraP2 interpolated the bands from 314 k-points that symmetry leaves distinct, and misses further points near the edges by about 3 meV.", "Each mass is that of one parabolic band with as many electrons and the same conductivity or Seebeck coefficient.", "The values without an axis are for grains of all orientations side by side. In so low a symmetry the axes are the conductivity's principal ones, which are found anew at each doping and temperature.", "While one sign of carrier conducts, the coefficient depends on how the relaxation time changes with energy, and not on its length. The second set of values has scattering in proportion to the density of states, which in doped crystals missed measurements by more, nearly always falling short, and sometimes had the wrong sign.", "The highest power factor is sought among the dopings of 10¹⁷ to 10²¹ per cm³ that give the coefficient the carriers' own sign, and leave the Fermi level within 0.5 eV of the gap.", "Doping only moves the Fermi level in the static crystal's bands, which is crude at 10²¹ per cm³. Phonon drag and polarons are left out, and whether the crystal can be so doped or so heated isn't calculated.", "The remaining notes are on the crystal's structure and ground state.", "Dy is calculated as trivalent, with its 4f electrons held in the core, so their moment and levels are left out. Its PAW file is pslibrary's, regenerated with an added f projector that was set by agreement with VASP.", "The gap in r²SCAN is usually too narrow, but the 4f levels that are left out, above all Pr's and Tb's, can really lie inside a wide gap, and make the real one narrower still."], "caution": "Some of these results are doubtful; see the notes after them.", "structure": {"cell": {"a": 13.353, "b": 4.142, "c": 7.99, "beta": 107.94}, "sites": [["Dy", "8f", 0.1713, 0.0094, 0.0846], ["S", "4e", 0, 0.4449, 0.25], ["O", "8f", 0.0004, 0.2321, 0.4002], ["O", "8f", 0.0951, 0.3545, 0.7982], ["O", "8f", 0.2452, 0.481, 0.6229]], "relaxed_in": "r²SCAN", "starting_structure": "a calculated one from the Open Quantum Materials Database"}, "values": {"net_doping_per_cm3": [1e+18, 1e+19, 1e+20, 1e+21], "seebeck_coefficient_microvolt_per_K": {"300 K": [-509, -313, -137, -36], "600 K": [-606, -408, -219, -67], "900 K": [-660, -462, -268, -97]}, "seebeck_coefficient_with_scattering_by_density_of_states_microvolt_per_K": {"300 K": [-454, -260, -90, -25], "600 K": [-546, -348, -162, -35], "900 K": [-601, -403, -211, -49]}, "seebeck_coefficient_by_axis_microvolt_per_K": {"best conducting": {"300 K": [-511, -315, -139, -37], "600 K": [-610, -412, -223, -65], "900 K": [-661, -463, -268, -89]}, "second": {"300 K": [-511, -315, -140, -35], "600 K": [-608, -411, -221, -66], "900 K": [-661, -463, -269, -95]}, "third": {"300 K": [-500, -303, -120, -27], "600 K": [-577, -380, -188, -93], "900 K": [-650, -453, -263, -160]}}, "conductivity_over_relaxation_time_1e18_per_ohm_m_s": {"300 K": [0.028, 0.28, 2.7, 21], "600 K": [0.026, 0.26, 2.5, 20], "900 K": [0.023, 0.23, 2.2, 17]}, "conductivity_over_relaxation_time_by_axis_1e18_per_ohm_m_s": {"best conducting": {"300 K": [0.043, 0.43, 4.1, 36], "600 K": [0.04, 0.4, 3.9, 33], "900 K": [0.036, 0.35, 3.5, 27]}, "second": {"300 K": [0.032, 0.32, 3.1, 25], "600 K": [0.03, 0.3, 2.9, 24], "900 K": [0.026, 0.26, 2.6, 20]}, "third": {"300 K": [0.01, 0.1, 0.91, 3.5], "600 K": [0.0078, 0.077, 0.71, 3.8], "900 K": [0.0062, 0.062, 0.58, 4.2]}}, "fermi_level_above_the_conduction_band_bottom_eV": {"300 K": [-0.09, -0.03, 0.06, 0.27], "600 K": [-0.23, -0.11, 0.02, 0.25], "900 K": [-0.41, -0.23, -0.04, 0.22]}, "conductivity_mass_in_electron_masses": {"300 K": [1.0, 1.0, 1.0, 1.3], "600 K": [1.1, 1.1, 1.1, 1.4], "900 K": [1.2, 1.2, 1.3, 1.6]}, "seebeck_mass_in_electron_masses": {"300 K": [1.1, 1.1, 1.2, 1.2], "600 K": [1.2, 1.2, 1.2, 1.1], "900 K": [1.2, 1.2, 1.2, 1.2]}, "highest_power_factor_over_relaxation_time_1e10_W_per_m_K2_s": {"300 K": 5.1, "600 K": 14, "900 K": 21}, "doping_at_that_power_factor_per_cm3": {"300 K": 1e+20, "600 K": 3e+20, "900 K": 4e+20}, "seebeck_coefficient_at_that_power_factor_microvolt_per_K": {"300 K": -128, "600 K": -142, "900 K": -163}, "gap_of_these_bands_eV": 7.08}, "ground_state": {"method": "r²SCAN", "program": "our DFT code", "energy_above_hull_meV_per_atom": 0, "magnetic_order_without_4f_moments": "none"}, "notes_on_the_results": {"notes": ["The bands are r²SCAN's, corrected by a fit to HSE06's own levels at 60 k-points. Near the edges the fit misses a point that is left out of it by about 2 meV, on average.", "The bands have a gap of 7.08 eV, against a gap of 6.02 eV in r²SCAN. The 4f electrons of Dy are held in the core. That leaves out their moments, which would scatter the carriers, and their levels, which may lie in the gap and trap them.", "Within 0.3 eV of their bottom, the conduction bands have minima at Γ (one valley).", "These bands leave out spin–orbit coupling, which our DFT code can't give with the PAW files that we made to hold 4f in the core. It would change the coefficient wherever it splits or moves a band's edge. In VASP's r²SCAN, the bands have a gap of 6.02 eV with it, and a gap of 6.04 eV without."]}, "run_times": {"this_property": ["Our DFT code, r²SCAN single point with band energies, 3 runs (18 atoms, 60 k-points): from 10 s (bands at 150 k-points) to 20 s (bands at 149 k-points) on 16 vCPUs, summing to 44 s.", "Our DFT code, r²SCAN single point with band energies, 2 runs (18 atoms, 60 k-points): 17 s (bands at 12 k-points) and 21 s (bands at 11 k-points) on 4 vCPUs (Intel Xeon).", "Gaussian-process model of a hybrid's correction to the bands, 3 runs: 2 to 3 s each on 4 vCPUs (AMD EPYC), summing to 8 s.", "Our DFT code, HSE06 single point with band energies, 2 runs (18 atoms, 30 k-points, light settings): 4.2 min (bands at 20 k-points) and 5.0 min (bands at 28 k-points) on 16 vCPUs (Intel Xeon).", "BoltzTraP2, band interpolation and Boltzmann transport (18 atoms, 14 bands, 314 irreducible k-points): 4 s on 4 vCPUs (AMD EPYC).", "BoltzTraP2, band interpolation and search for valleys (18 atoms, 14 bands, 314 irreducible k-points): 2 s on 4 vCPUs (AMD EPYC).", "Together these used 2.7 vCPU-hours."]}}